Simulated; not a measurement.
{"formula": "La3HfSb5", "space_group": "P6_3/mcm", "property": "orbital make-up of the electronic states", "method": {"name": "r²SCAN+rVV10, with Löwdin's projections of the states", "program": "our DFT code", "known_error": "In our tests on 61 crystals, our DFT code and VASP agreed within 0.05 eV on a centre and 1 point on a share nine times in ten, but another choice of orbitals often changes a share by 10 to 60% of itself, and typically moves a centre by 0.1 eV, or by 0.3 for an early metal's d and 0.7 for a metal's p."}, "notes": ["Our DFT code projects the states on free atoms' orbitals, made orthogonal by Löwdin's method, and our own script averages over energy, so counts and shares are approximate.", "A shell's centre is the mean energy of the middle 80% of its filled states, over all its element's atoms, and its marks are the means around their 10% and 90% points. Its count includes its share of the bonds, so a formally empty shell has one too.", "Energies are from the Fermi level, and states are counted down to −12 eV, or −17 for La 5d, Hf 5d, Sb 5s and Sb 5p. A shell may have gaps between its marks, so its centre is a mean and needn't be a level. Weight in a distant band can pull a mark far out, and the centre too.", "Densities of states are of both spins, and are converged to about 5%, except beside narrow peaks and in dips. Those at the Fermi level are averaged over about 0.1 eV, so beside a steep edge they take in its tail.", "The rest of the states lies in shells that aren't named, such as most elements' outer s, or in no orbital, as between the atoms. Most metals' empty p shells aren't projected on, so their neighbours' counts and shares take in part of that weight.", "The d shell of La is wide enough to take in part of the neighbours' states, so its weight in the filled states and at the Fermi level can be too high.", "The f shell of La is empty in the free atom, so its count is mixed in from other states, and its weight in the filled states and at the Fermi level depends much on the projection.", "These states are calculated without spin–orbit coupling, which would split Hf 5d and Sb 5p."], "structure": {"cell": {"a": 9.622, "c": 6.354}, "sites": [["La", "6g", 0.3825, 0, 0.25], ["Hf", "2b", 0, 0, 0], ["Sb", "4d", "1/3", "2/3", 0], ["Sb", "6g", 0.7437, 0, 0.25]], "relaxed_in": "r²SCAN+rVV10", "starting_structure": "a calculated one from the Materials Project"}, "values": {"filled_shells": {"La 5d": {"electrons_per_atom": 2.1, "centre_eV": null, "lower_mark_eV": null, "upper_mark_eV": -0.9}, "La 4f": {"electrons_per_atom": 0.2, "centre_eV": -1.44, "lower_mark_eV": -4.2, "upper_mark_eV": -0.3}, "Hf 5d": {"electrons_per_atom": 3.0, "centre_eV": -2.48, "lower_mark_eV": null, "upper_mark_eV": -0.7}, "Sb 5s": {"electrons_per_atom": 1.5, "centre_eV": -9.2, "lower_mark_eV": -10.1, "upper_mark_eV": -6.4}, "Sb 5p": {"electrons_per_atom": 3.5, "centre_eV": -2.44, "lower_mark_eV": -4.2, "upper_mark_eV": -0.8}}, "states_at_the_fermi_level_per_eV_per_atom": 0.31, "mean_states_per_eV_per_atom_in_ranges_from_the_fermi_level": {"−1.5 to 0 eV": 0.59, "−0.3 to 0 eV": 0.29, "0 to 0.3 eV": 0.37, "0 to 1.5 eV": 0.52}, "shares_at_the_fermi_level_percent": {"Sb 5p": 55, "La 5d": 20, "Hf 5d": 13, "La 4f": 8, "Sb 5s": 1, "the rest": 3}, "states_at_the_fermi_level_per_eV_per_atom_of_its_element": {"La 5d": 0.18, "La 4f": 0.069, "Hf 5d": 0.36, "Sb 5s": 0.008, "Sb 5p": 0.3}}, "ground_state": {"method": "r²SCAN+rVV10", "program": "our DFT code", "energy_above_hull_meV_per_atom": 0, "magnetic_order": "none"}, "notes_on_the_results": {"notes": ["Part of La 5d lies far down, among the s bands, which pull its lower mark down to −8.3 eV, and can pull its centre too, which comes out at −2.84 eV, so neither is given as a value.", "Part of Hf 5d lies far down, among the s bands, which pull its lower mark down to −7.0 eV, so that isn't given as a value.", "Within 1.5 eV of the Fermi level the density of states, per eV and atom and averaged over about 0.1 eV, is highest (1.18) at −1.30 eV. It stays above half of that from −1.98 to −1.07 eV. Within 1.5 eV of the Fermi level it is lowest (0.11) at +0.55 eV."]}, "run_times": {"this_property": ["Our DFT code, r²SCAN+rVV10 single point with density of states (18 atoms, 150 k-points, 704-point k-mesh for the density of states): 37 s on 16 vCPUs (AMD EPYC)."]}}